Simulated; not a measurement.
{"formula": "CaV2O6", "space_group": "C2/m", "property": "point defect", "of": {"defect": "La on Ca's site"}, "method": {"name": "r²SCAN supercell at one k-point, searched from several starting structures in PBEsol, relaxed in VASP, given its energies by single points in our DFT code, corrected for its size, and set against HSE06's band edges", "program": "VASP 6.6.1 for the supercells' structures, with our DFT code for their energies, our DFT code for the band edges and the permittivity, our DFT code for the search for higher spins, and pydefect 0.10.1 for the correction", "known_error": "Twenty donors' levels were 0.15 eV from measured ones on average, but the seven deeper than 0.1 eV were 0.4 off and the worst 1.4; formation energies were 0.5 eV off for Schottky and Frenkel pairs, nearly all in halides, and a like calculation of neutral oxygen vacancies was 0.8 eV off. All those tests but the oxygen vacancies' had VASP's energies for the supercells, and not our DFT code's. For those energies the cells weren't relaxed again in our DFT code, which would usually change the energies only slightly. A capture's relaxation and emission peak are more sensitive to that."}, "notes": ["Charges from +1 to −1 were calculated, in a supercell of 54 atoms whose images lie 9.5 Å apart. There, at one mean-value k-point, away from Γ, VASP relaxed eight defect structures with PBEsol, and then, with r²SCAN, the best at each charge that the defect held. A relaxation stops, often at its first step in the second functional, once it is predicted to gain under 4 meV more in the first or 8 meV in the second, and that gain is counted. One that runs out of steps may have up to 50 meV left. The size correction (after Kumagai and Oba) uses a static permittivity of 7.4 to 17.5 by axis.", "Where La has a partly filled d or f shell, its levels are less sure, since r²SCAN misplaces such a shell.", "Only the nearest neighbours are listed, so longer bonds may be left out. In such a compound of V, HSE06's gap may be too wide as well as too narrow, and the levels' depths err with it. The edges' error also passes into the formation energies of charged states, and of those with a shallow or localised carrier.", "The remaining notes are on the crystal's structure and ground state.", "In our tests on thirteen oxides of pentavalent V, the gap in r²SCAN was from 13% narrower than the measured one to 30% wider, and more often wider."], "caution": "Some of these results are doubtful; see the notes after them.", "values": {"host_band_gap_eV": 4.51, "stable_charges": [1, 0], "further_charges_may_be_stable": true, "transition_levels": [{"charges": "+1/0", "above_valence_band_eV": 3.54, "below_conduction_band_eV": 0.97}], "formation_energy_with_fermi_level_at_valence_band_top_eV": {"+1": -2.36, "0": 1.18}, "formation_energy_with_fermi_level_in_mid_gap_eV": -0.11, "growth_for_these_energies": {"favours_the_defect": "most", "chemical_potentials_from_elements_at_0_K_eV": {"La": -8.42, "Ca": -6.13}, "in_equilibrium_with": ["solid Ca₂V₂O₇ from the Materials Project", "solid V₆O₁₃ from the Materials Project", "solid LaVO₄ from the Materials Project"]}, "unpaired_electrons": {"+1": 0, "0": 1}, "capture_of_a_carrier": {"charge_before": 0, "captures": "hole", "zero_phonon_line_eV": 3.54, "relaxation_energy_eV": 0.36, "mean_phonon_energy_meV": 98, "huang_rhys_factor": null, "classical_barrier_to_nonradiative_capture_eV": null, "emission_peak_if_radiative_eV": 3.18, "emission_width_at_300_K_eV": 0.45}}, "structure": {"cell": {"a": 10.114, "b": 3.636, "c": 7.131, "beta": 103.5}, "sites": [["Ca", "2a", 0, 0, 0], ["V", "4i", 0.2362, 0, 0.6712], ["O", "4i", 0.0902, 0, 0.7284], ["O", "4i", 0.246, 0, 0.3964], ["O", "4i", 0.3601, 0, 0.874]], "relaxed_in": "r²SCAN", "starting_structure": "a calculated one from the Materials Project"}, "ground_state": {"method": "r²SCAN", "program": "our DFT code", "energy_above_hull_meV_per_atom": 0, "magnetic_order": "none"}, "notes_on_the_results": {"notes": ["Aligned by the mean electrostatic potential, HSE06's valence-band top lies 0.72 eV below r²SCAN's, and its conduction-band bottom 0.63 eV above r²SCAN's, whose gap is 3.16 eV with the supercell's settings. Unless it is said below, a deep level stays put while those edges move, so its depth changes by that edge's shift.", "The formation energies and levels are from single points in our DFT code with r²SCAN, at the same k-point, on the structures that VASP relaxed: the perfect cell's and the defect's at charges of +1, 0 and −1. The elements' energies are our DFT code's too, as the chemical potentials are. The structures, the spins, the orbitals that decide which states count and the relaxation that follows a capture are VASP's. So are r²SCAN's own gap and band edges above, and the energy by which the perfect crystal traps a carrier, which therefore compares only roughly with the energies here.", "At a charge of +1, it has 6 O at 2.38 to 2.42 Å, where Ca had 6 O at 2.34 Å. At a charge of 0, with one unpaired electron and 75% of the atoms' spin on four V, it has 6 O at 2.40 Å, where Ca had 6 O at 2.34 Å.", "Where a closed shell's last filled and first empty orbitals lay close in energy and were at least partly localised, our DFT code relaxed it in r²SCAN both without spin and as a triplet. For the charge of −1, where they lay 0.02 eV apart, the triplet was then relaxed in VASP too, and there it lies 0.88 eV lower than the closed shell once the spread carriers have moved with the band edges (0.25 eV lower before), and so takes its place. No state with opposed spins and no net moment was sought.", "At a charge of 0 the defect can capture a hole from the valence-band top, which frees 3.54 eV. The atoms then move, by 0.5 amu^½ Å in mass-weighted distance, and give 0.36 eV to phonons, so the emission peaks at 3.18 eV. Of that relaxation, 0.28 eV is the correction for the cell's size, mostly for the ions' polarisation beyond it. The motion and its forces are only those within the cell. By the forces that set off that motion, the phonons' mean energy is 98 meV. That makes the band 0.44 eV wide at half its height in the cold, and 0.45 eV at 300 K. The classical barrier to capture and the Huang–Rhys factor are too sensitive to the small forces that were left on the initial structure to be given. Any error in HSE06's gap passes into these energies. Stiff modes rule the phonons' mean energy, so a Huang–Rhys factor made from it would be a lower bound. The hole is taken from its band's edge, though by this method it first traps itself in this crystal, by 0.50 eV, which would lower the zero-phonon line by as much. In our tests in GaN, this method's emission peaks were 0.15 to 0.9 eV too low.", "These further numbers aren't settled. A state at a charge of −1 isn't counted, since a carrier is too loosely held for this method to be trusted on its energy. If it is counted, then by r²SCAN's own states, at +1, 0 and −1, (0/−1) lies 0.05 eV below the conduction-band bottom. A carrier in a wide orbital is counted from its band edge there, and moves with it from r²SCAN to HSE06. The energy of so spread an electron depends on the cell. At its one k-point, the perfect crystal's lowest empty level lies 0.00 eV above the conduction-band bottom.", "O₂ is taken as no richer than at 1000 K and 1 bar, and all else is at 0 K. With the Fermi level less than 2.36 eV above the valence-band top its energy is below zero, so it would form until it had pushed the Fermi level back.", "The remaining notes are on the crystal's structure and ground state.", "Only estimates put some other structures of this formula higher, so one may still be lower. They rest partly on stored DFT results in our DFT code's r²SCAN and our DFT code's r²SCAN+rVV10, shifted by a fit to the scale of our DFT code's r²SCAN, and partly on a structure that a learned potential relaxed, and DFT didn't."]}, "run_times": {"this_property": ["Our DFT code, r²SCAN single point, 5 runs: from 4 s (9 atoms, 100 k-points) to 41 s (54 atoms, 1 k-point) on 4 vCPUs, summing to 2.3 min.", "Our DFT code, HSE06 single point with band energies (9 atoms, 50 k-points, bands at 4 k-points): 35 s on 16 vCPUs (AMD EPYC).", "Our DFT code, r²SCAN single point with band energies (9 atoms, 162 k-points, bands at 4 k-points): 9 s on 4 vCPUs (AMD EPYC).", "Our DFT code, r²SCAN DFPT Γ-point phonons, permittivity and Born charges with their ground state (9 atoms, 100 k-points, 100-point k-mesh for the density and further k-points of its own for the field's response): 62 s on 4 vCPUs (Intel Xeon Platinum 8488C).", "pydefect, finite-size charge corrections, 12 runs: 2 to 3 s each on 4 vCPUs (AMD EPYC), summing to 30 s.", "Our DFT code, r²SCAN relaxation of a supercell's atoms, to compare its spins, 2 runs (54 atoms, 1 k-point, 3 steps): 39 s and 3.6 min (spin-polarised) on 4 vCPUs (Intel Xeon).", "Its runs, timed or not, include those on the perfect crystal, and any on an element, but not those behind its hull of competing phases."]}}